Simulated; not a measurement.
{"formula": "PdSeO3", "space_group": "P2_1/m", "property": "refractive index and optical absorption", "method": {"name": "r²SCAN+rVV10 by independent particles, moved to HSE06's gap, without excitons, local fields, phonons or spin–orbit coupling", "program": "dft", "known_error": "In our tests on 54 crystals with direct gaps over 1.2 eV, it missed the refractive index measured below the gap by 3% on average, while Abbe numbers were about a quarter too high, and absorption near the edge was often only half the measured."}, "notes": ["Local fields would lower the index and the absorption most for light polarised perpendicular to its layers. In our tests on four layered semiconductors, that index less the one within the layers was 0.2 to 0.6 too high, so a large birefringence may be half the real one, and a small one many times too small or of the wrong sign.", "If this gap lies between the filled and the empty d levels of Pd, excitations within that shell can absorb light far below it.", "The onsets share the error of HSE06's gap. We have no test on such crystals, and in our tests on nine compounds of Pd, Pt or Ir without moments, none an oxide, fluoride or chloride, HSE06 missed the measured gap by 0.3 eV on average, either way.", "The remaining notes are on the crystal's structure and ground state.", "In our tests on compounds of Rh, Ir, Pd, Pt or Au with oxygen or a halogen, the gap in r²SCAN+rVV10 was typically 30 to 50% narrower than HSE06's, which may itself be too wide."], "caution": "Some of these results are doubtful; see the notes after them.", "structure": {"cell": {"a": 3.87, "b": 6.385, "c": 6.112, "beta": 96.4}, "sites": [["Pd", "2a", 0, 0, 0], ["Se", "2e", 0.4376, 0.25, 0.6696], ["O", "2e", 0.2926, 0.25, 0.9411], ["O", "4f", 0.2965, 0.5395, 0.2901]], "relaxed_in": "r²SCAN+rVV10", "starting_structure": "a measured one from the Crystallography Open Database"}, "values": {"refractive_index_at_long_wavelengths": 2.12, "electronic_permittivity": 4.51, "refractive_index_at_589_nm": 2.21, "refractive_index_at_589_nm_by_polarisation": {"at 15° from c": 2.09, "at 22° from a": 2.19, "along b": 2.35}, "birefringence_at_long_wavelengths": 0.211, "birefringence_at_589_nm": 0.262, "abbe_number": 16, "onset_of_direct_absorption_at_1_per_μm_eV": 3.37, "onset_above_band_gap_eV": 0.52, "onset_of_direct_absorption_at_10_per_μm_eV": 3.58, "direct_absorption_at_589_nm_per_μm": 0, "efficiency_of_an_ideal_solar_cell_0.5_μm_thick_by_direct_absorption_percent": 1.7}, "ground_state": {"method": "r²SCAN+rVV10", "program": "dft", "energy_above_hull_meV_per_atom": 5, "magnetic_order": "none"}, "notes_on_the_results": {"notes": ["Every transition is moved up by 1.53 eV, which makes the least direct gap 3.22 eV, as in HSE06. The band gap in HSE06 is 2.84 eV, and without phonons nothing is absorbed between the two.", "The transition across r²SCAN+rVV10's least direct gap, at Γ, is forbidden or nearly so: its Kane energy 2|p|²/m is under 0.01 eV. The first transition at that point whose mean Kane energy is 1 eV or more lies 1.94 eV higher.", "Some polarisation reaches 1 per μm at 3.31 eV, and at 3.46 eV all of them do, a spread of 0.15 eV.", "Up to 10 eV, the mean ε₂, smoothed, has peaks of 3.1 at 4.6 eV, 6.4 at 6.1 eV and 4.5 at 7.7 eV.", "Sunlight (AM1.5G) offers 2.8 mA/cm² above the band gap of 2.84 eV, of which a film 500 nm thick on a mirror, with no reflection at its front, absorbs 0.7. With only the radiative loss of a perfect absorber with that gap, a film's efficiency would be 1.7%. That counts only direct absorption. With so indirect a gap a real film also absorbs with a phonon's help, as silicon does, and could be far more efficient."]}, "run_times": {"this_property": ["HSE06 single point with band energies (10 atoms, 112 k-points, bands at 3 k-points): 85 s on 16 vCPUs (AMD EPYC).", "r²SCAN+rVV10 single point with independent-particle optics, 2 runs (10 atoms, 112 k-points): 16 s (1 k-point for the optics, 26 empty bands) and 5.2 min (42 empty bands) on 4 vCPUs (Intel Xeon).", "Together these used 45 vCPU-minutes."]}}